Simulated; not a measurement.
{"step": "Cu(dmap)2* → Cu(dmap)* + dmap*", "abbreviations": {"dmap": "1-dimethylamino-2-propoxide, C5H12NO"}, "face": "η₂-CuAl(001)", "about": "Part of a network of reactions for the thermal atomic layer deposition of CuAl on itself. The slab was cut from the crystal at rev-vdW-DF2's lattice (a = 12.064, b = 4.085, c = 6.914 Å), and is 11.3 Å thick, with its lowest 70% of atoms held and Al and Cu outermost. That cell is monoclinic, with β = 124.9°. In rev-vdW-DF2 it had the lowest surface energy of 43 endings of 6 low-index faces that aren't polar, each in its smallest cell, at chemical potentials midway between those of the film's equilibria with its two neighbouring solids. In rev-vdW-DF2's tests of this slab with Cl, CO and an adatom, a finer k-mesh than the energies' moved an energy of adsorption by up to 0.02 eV (1.6%), a wider cell (where the site was the same) by 0.01 eV (1.1%), and more held layers by 0.05 eV (3.6%), where the percentages are of those energies' mean size. The film is taken to be this form of the crystal, though it may grow in another, or be amorphous.", "method": "Plane-wave PAW DFT in our DFT code. rev-vdW-DF2 made the structures and vibrations, from starts that learned potentials proposed, and r²SCAN+rVV10, optB88-vdW and RPBE are single points on those structures. optB88-vdW is close kin to rev-vdW-DF2, so their agreement shows little, and RPBE has no dispersion, so it binds large fragments too weakly. A star marks what is adsorbed. Each fragment is alone in its cell on a clean face, where a film that grows is crowded and rough. Energies are electronic, with no zero-point energy unless they say so. The slab is Al72Cu66, with its lowest 96 atoms held, in a cell of 1.48 nm² by 30 Å, with a dipole correction. Its k-mesh is 2×2 shifted for structures and 3×3 shifted for energies, which are extrapolated from a Gaussian smearing of 0.2 eV. Each energy had a search for lower electronic states. rev-vdW-DF2's also tested for a magnet, and the other methods have spin only where it found one. Wavenumbers are with the slab held still, so by the reduced mass the stretch of a bond to one of its atoms is too low, by up to about half where that atom is much the lighter. Reactants and products are each at their lowest found, and apart, from runs that aren't among those timed here. For a metal complex that any cycle doses, a whole silane, H2, O2, O3 and N2O, that is only among the forms in which it lands from the gas. Free molecules and solids were relaxed in rev-vdW-DF2 too, in cells and meshes of their own, and each method has one cutoff for them and the slab. Atoms count as bonded within 1.22 times the sum of their covalent radii plus 0.1 Å, and hollows of different stacking aren't told apart.", "search": "The learned potential PET-MAD began 32 scans, and refined the lowest, which it also tried at 24 other places. Another learned potential climbed from 32 copies of the lowest tops. DFT tried 4 of the lowest paths, and a lower one may exist. Moves between sites and conformers are taken to be faster than the step. One calculator jumped between all these structures, which is the likely cause of any warning on its trajectory's energy.", "known_errors": ["Against 15 barriers of small molecules on Ru, Rh, Ir and NiAl, derived from measurements (three are those of functionals that match molecular beams, one of them RPBE), the mean absolute error was 0.41 eV (46% of the mean size) in rev-vdW-DF2, 0.50 (55%) in r²SCAN+rVV10, 0.35 (39%) in optB88-vdW and 0.16 (18%) in RPBE. On average rev-vdW-DF2 put the 7 from the gas 0.56 eV (77%) too low, the 5 splittings on the surface 0.29 eV (31%) too low and the 3 recombinations 0.28 eV (22%) too high. In rev-vdW-DF2, 29 differences between them of over 0.2 eV (0.87 on average) were 58% off, and 86% had the right sign. So rev-vdW-DF2 missed our pass mark (0.2 eV and 25%, with differences under 50% off and 85% right in sign). RPBE met it. Trends between faces are barely tested. No measured case had a halogen, a precursor or a large ligand, or was on Mo or a silicide.", "In all 26 whole reactions that were checked against tabulated enthalpies (of metal halides, carbonyls and RuO₄), all four methods put the way from the gaseous precursor to the film too far uphill, by a mean 1.6 to 1.9 eV a molecule (47% to 57% of the mean size). Their spread doesn't show this error, and how it's shared among the steps is unknown.", "A random 162 steps were searched again on PET-MAD alone, about three times as hard and from another seed. In rev-vdW-DF2 its top was over 0.1 eV lower (about 14% of a typical barrier) in 24, and that much higher in 11. Only 10 of the lower ones were converged saddles that lead to the products, and those were at most 0.5 eV lower.", "As a test of the program alone, VASP made r²SCAN+rVV10 single points on the same structures for 1099 steps of smaller fragments without spin. Its barriers differed from our DFT code's by a mean 0.004 eV (0.6% of their mean size), and by at most 0.03."], "outcome": "The top is a saddle that was converged on DFT's forces, with a negative curvature along its mode. DFT relaxations from its two sides gave the structures before and after it. Those could stop at 0.05 eV/Å, so either may be a shelf and no true minimum.", "top_above_the_reactants_eV": {"rev-vdW-DF2": 0.6, "r²SCAN+rVV10": 0.76, "optB88-vdW": 0.6, "RPBE": 0.03, "range": "0.73 eV, 147% of their mean size (0.16 eV without RPBE)"}, "top_above_the_free_molecule_eV": {"rev-vdW-DF2": -4.4, "r²SCAN+rVV10": -4.46, "optB88-vdW": -4.69, "RPBE": -2.69, "range": "2.00 eV, 49% of their mean size (0.29 eV without RPBE)", "signs": "agree"}, "reaction_energy_eV": {"rev-vdW-DF2": -0.71, "r²SCAN+rVV10": -0.54, "optB88-vdW": -0.68, "RPBE": -1.02, "range": "0.48 eV, 65% of their mean size (0.17 eV without RPBE)", "signs": "agree"}, "rates": {"about": "By transition-state theory, at kT/h over the highest in free energy of the top and the two sides, with no tunnelling, diffusion or count of equivalent paths. Where two fragments meet, a constant is per site, and is to be multiplied by both coverages. The adsorbate's atoms vibrate harmonically on a rigid slab, with imaginary modes and those under 50 cm⁻¹ raised to that, which understates the entropy of what is loosely bound.", "°C": [200, 300, 400], "forward": {"rev-vdW-DF2_zero_point_change_to_the_top_eV": -0.06, "rev-vdW-DF2_prefactor_over_the_top_at_300_°C_per_s": "8.6e+13", "log10_rate_constant_per_s": {"rev-vdW-DF2": [8.0, 9.1, 9.9], "r²SCAN+rVV10": [6.3, 7.7, 8.7], "optB88-vdW": [8.0, 9.1, 9.9], "RPBE": [13.0, 13.1, 13.1], "range": [6.7, 5.4, 4.4], "range_without_RPBE": [1.7, 1.4, 1.2]}}, "backward": {"rev-vdW-DF2_zero_point_change_to_the_top_eV": -0.06, "rev-vdW-DF2_prefactor_over_the_top_at_300_°C_per_s": "2.7e+13", "log10_rate_constant_per_s": {"rev-vdW-DF2": [0.0, 2.4, 4.1], "r²SCAN+rVV10": [0.2, 2.5, 4.2], "optB88-vdW": [0.4, 2.7, 4.3], "RPBE": [1.6, 3.6, 5.0], "range": [1.6, 1.2, 0.9], "range_without_RPBE": [0.4, 0.3, 0.2]}}, "from_the_gas": {"about": "Of an ideal gas that is trapped at every collision, and then either leaves or takes this step, on 15 sites a nm².", "collisions_per_site_and_s_at_10_Pa": [4900.0, 4500.0, 4100.0], "log10_chance_per_collision": {"rev-vdW-DF2": [0.0, 0.0, 0.0], "r²SCAN+rVV10": [0.0, 0.0, 0.0], "optB88-vdW": [0.0, 0.0, 0.0], "RPBE": [0.0, 0.0, 0.0], "range": [0.0, 0.0, 0.0], "range_without_RPBE": [0.0, 0.0, 0.0]}}}, "in_rev-vdW-DF2": {"apart": {"Cu(dmap)2*": "Cu to 3 Al and 2 Cu; O to 1 Al (×2); N to 1 Al", "Cu(dmap)*": "Cu to 3 Al and 2 Cu; O to 1 Al", "dmap*": "O to 2 Al; N to 1 Al"}, "along_the_path": {"before": {"eV_against_the_top_on_the_structures_mesh": -0.34, "parting_Cu1–O8_Å": 2.18, "bonded": "Cu to 3 Al and 2 Cu; O to 1 Al (×2)"}, "top": {"eV_against_the_top_on_the_structures_mesh": 0.0, "parting_Cu1–O8_Å": 3.07, "bonded": "Cu to 3 Al and 2 Cu; O to 1 Al (×2)"}, "after": {"eV_against_the_top_on_the_structures_mesh": -0.35, "parting_Cu1–O8_Å": 3.53, "bonded": "Cu to 3 Al and 2 Cu; O to 2 Al; O to 1 Al"}}, "at_the_top": {"bonds_to_the_slab_Å": {"Cu1–Al(s)": [2.44, 2.76, 2.86], "Cu1–Cu(s)": [2.46, 2.57], "O8–Al(s)": [1.76], "O27–Al(s)": [1.81]}, "own_bonds_Å": {"C2–C6": 1.53, "C6–O8": 1.41, "C6–C9": 1.54, "C9–N12": 1.46, "N12–C13": 1.45, "N12–C17": 1.46, "C21–C25": 1.52, "Cu1–O27": 2.07, "C25–O27": 1.43, "C25–C28": 1.53, "Cu1–N31": 2.14, "C28–N31": 1.48, "N31–C32": 1.47, "N31–C36": 1.48}, "bader_charge_e": -1.58, "bader_charges_e": {"Cu1": 0.03, "C2": 0.01, "C6": 0.57, "O8": -1.36, "C9": 0.32, "N12": -0.95, "C13": 0.34, "C17": 0.34, "C21": 0.01, "C25": 0.51, "O27": -1.3, "C28": 0.29, "N31": -0.95, "C32": 0.31, "C36": 0.29}, "work_function_eV": {"clean": 4.1, "with_it": 3.21}, "d_band_centre_of_the_bonded_atoms_when_clean_eV": -3.58, "largest_move_of_a_slab_atom_Å": 0.4, "wavenumbers_cm-1": "34 40 46 51 56 73 79 89 91 95 105 123 154 155 160 177 187 192 209 223 237 249 262 280 283 293 327 329 345 359 418 430 444 456 473 475 509 569 586 823 836 860 865 894 901 930 962 991 1006 1022 1037 1053 1067 1072 1084 1084 1087 1112 1115 1147 1155 1179 1181 1228 1239 1255 1260 1288 1289 1305 1317 1340 1345 1354 1358 1388 1390 1411 1413 1424 1426 1427 1428 1430 1433 1434 1436 1443 1446 1447 1448 1451 1461 2768 2804 2820 2830 2853 2878 2885 2891 2931 2941 2960 2963 2975 2977 2983 2991 2993 3003 3009 3011 3020 3023 3031 3031", "structure_Å": "Cu1 0.00 0.00 1.43; C2 2.07 -3.72 3.45; H3 2.23 -3.85 4.53; H4 2.87 -3.07 3.06; H5 2.17 -4.70 2.96; C6 0.70 -3.12 3.13; H7 0.61 -2.12 3.60; O8 0.53 -3.01 1.74; C9 -0.48 -3.97 3.66; H10 -0.18 -5.05 3.67; H11 -1.29 -3.86 2.92; N12 -1.03 -3.55 4.95; C13 -0.08 -3.63 6.04; H14 0.76 -2.93 5.87; H15 -0.58 -3.34 6.98; H16 0.34 -4.65 6.18; C17 -2.22 -4.35 5.25; H18 -2.69 -3.98 6.18; H19 -2.94 -4.27 4.43; H20 -1.98 -5.43 5.39; C21 -3.48 -1.06 3.66; H22 -3.03 -1.96 4.10; H23 -3.98 -0.49 4.46; H24 -4.25 -1.36 2.93; C25 -2.41 -0.22 2.99; H26 -2.88 0.70 2.57; O27 -1.77 -0.94 1.94; C28 -1.31 0.15 3.99; H29 -1.73 0.72 4.84; H30 -0.89 -0.79 4.37; N31 -0.23 0.94 3.34; C32 1.02 0.86 4.11; H33 0.88 1.28 5.13; H34 1.34 -0.19 4.20; H35 1.80 1.43 3.59; C36 -0.63 2.35 3.22; H37 -0.79 2.80 4.23; H38 -1.56 2.44 2.64; H39 0.16 2.92 2.70; Cu(s) -0.11 -0.45 -1.09; Al(s) -2.31 -1.16 0.22; Cu(s) 2.02 0.27 0.06; Al(s) 1.20 -2.22 0.32; Al(s) 0.08 1.85 -0.15"}}, "notes": ["Whatever has over nine atoms other than H is in a wider cell than the rest. Each energy is taken against its own cell's clean slab."], "doubts": ["Some of these results are doubtful; see the notes after them."], "notes_on_the_results": {"doubts": ["On a rigid slab the saddle has no imaginary mode, so its lowest one is left out of the rates.", "On PET-MAD the molecule broke as it landed in 12 of 112 tries, so it probably also has a faster way to split than this one."]}, "run_times": ["a search for a fragment's poses with the learned potential PET-MAD (177 atoms): 2,528 s on 16 vCPUs (AMD EPYC).", "a search for a step's saddles with the learned potential PET-MAD (177 atoms): 5,041 s on 16 vCPUs (Intel Xeon).", "rev-vdW-DF2 search for a saddle and its ends in our DFT code, with the learned potential PET-MAD choosing the steps, 2 runs (177 atoms): 2,139 to 2,874 s each on 16 vCPUs (Intel Xeon).", "rev-vdW-DF2 relaxation of a slab in our DFT code (138 atoms): 83 s on 16 vCPUs (AMD EPYC).", "rev-vdW-DF2 single point on a slab in our DFT code, with a search for lower electronic states, 3 runs (138 to 177 atoms): 58 to 951 s each on 16 vCPUs (AMD EPYC, Intel Xeon).", "r²SCAN+rVV10 single point on a slab in our DFT code, with a search for lower electronic states, 2 runs (138 to 177 atoms): 311 to 531 s each on 16 vCPUs (AMD EPYC).", "optB88-vdW single point on a slab in our DFT code, with a search for lower electronic states, 2 runs (138 to 177 atoms): 178 to 238 s each on 16 vCPUs (Intel Xeon).", "RPBE single point on a slab in our DFT code, with a search for lower electronic states, 2 runs (138 to 177 atoms): 166 to 311 s each on 16 vCPUs (Intel Xeon).", "searches for saddles and their ends with a learned potential, and not DFT (177 atoms): 35 s on one shared H100.", "rev-vdW-DF2 force constants of an adsorbate by finite differences in our DFT code, 7 runs (177 atoms): 1,047 to 4,019 s each on 16 vCPUs (AMD EPYC, Intel Xeon)."]}